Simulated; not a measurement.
{"formula": "NiPtF6", "space_group": "Fm-3m", "property": "band gap and magnetic moments under pressure", "method": {"name": "r²SCAN+U (U = 2.4 eV on Ni), from cells of slightly less and more volume with the shape and atoms relaxed, at 0 K", "program": "dft", "known_error": "In our tests of r²SCAN on nine mostly stiff crystals without moments, the gap's dE/d ln V was on average 1.0 eV from the measured one and its dE/dP 7 meV per GPa, though a soft crystal's error per GPa can be many times that, and those tests say nothing of a magnet's slopes."}, "notes": ["The slopes leave out spin–orbit coupling, which can change them.", "The remaining notes are on the crystal's structure and ground state.", "In our tests on five chlorides and bromides, the gap in r²SCAN with a U was up to 1.5 eV too narrow. We have tested no fluoride, whose gap may be several eV too narrow.", "With spin–orbit coupling a gap in r²SCAN+U is usually too narrow, so it needn't be nearer the real one than the gap without.", "r²SCAN+U can choose the wrong magnetic order, or give one to a crystal that really has none."], "caution": "Some of these results are doubtful; see the notes after them.", "structure": {"cell": {"a": 7.844}, "sites": [["Ni", "4a", 0, 0, 0], ["Pt", "4b", 0.5, 0.5, 0.5], ["F", "24e", 0.2531, 0, 0]], "relaxed_in": "r²SCAN+U (U = 2.4 eV on Ni)", "starting_structure": "a calculated one from the Alexandria database"}, "values": {"gap_slope_with_pressure_meV_per_GPa": 30.6, "gap_slope_with_log_volume_eV": -2.92, "least_direct_gap_slope_with_log_volume_eV": -2.92, "log_moment_slope_with_log_volume": 0.07, "hydrostatic_bulk_modulus_GPa": 95.3}, "ground_state": {"method": "r²SCAN+U", "program": "dft", "energy_above_hull_meV_per_atom": 91, "band_gap_eV": 2.21, "band_gap_with_spin_orbit_eV": 1.98, "magnetic_order": "antiferromagnetic"}, "notes_on_the_results": {"notes": ["With 2% less and more volume (steps of 0.02 in ln V), and the shape and atoms relaxed, in the same magnetic order, the pressure changes by +2.01 and −1.80 GPa, which is a bulk modulus of 95.3 GPa.", "The r²SCAN+U gap changes by +60 meV when squeezed and by −57 meV when stretched, so dE/d ln V is −2.92 eV and dE/dP is 30.6 meV per GPa.", "The gap stays direct, so the least direct gap has nearly the same slope.", "The integral of the spin density's size, which is 0.25 μB per atom, changes by −0.15% when squeezed and by +0.13% when stretched, so d ln m/d ln V is 0.07.", "A small strain leads to a lower energy, so the structure may be unstable, and these results are for it with its symmetry kept.", "The remaining notes are on the crystal's structure and ground state.", "The crystal lies 91 meV per atom above another structure of this formula, a measured one (COD 1536617) in space group R-3."]}, "run_times": {"this_property": ["r²SCAN+U relaxation in a fixed cell, 5 runs (16 atoms, 196 k-points, spin-polarised): from 17 s (1 step) to 37 s (3 steps) on 16 vCPUs (Intel Xeon), summing to 1.9 min.", "r²SCAN+U single point with band energies, 3 runs (16 atoms, 196 k-points, spin-polarised): from 11 s (bands at 27 k-points) to 16 s (bands at 28 k-points) on 16 vCPUs (Intel Xeon), summing to 41 s.", "Together these used 42 vCPU-minutes."]}}